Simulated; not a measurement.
{"formula": "Cu2O2F", "space_group": "I4/mmm", "property": "orbital make-up of the electronic states", "method": {"name": "r²SCAN, with Löwdin's projections of the states", "program": "our DFT code", "known_error": "In our tests on 61 crystals, our DFT code and VASP agreed within 0.05 eV on a centre and 1 point on a share nine times in ten, but another choice of orbitals often changes a share by 10 to 60% of itself, and typically moves a centre by 0.1 eV, or by 0.3 for an early metal's d and 0.7 for a metal's p."}, "notes": ["Our DFT code projects the states on free atoms' orbitals, made orthogonal by Löwdin's method, and our own script averages over energy, so counts and shares are approximate.", "A shell's centre is the mean energy of the middle 80% of its filled states, over all its element's atoms, and its marks are the means around their 10% and 90% points. Its count includes its share of the bonds, so a formally empty shell has one too.", "What a shell has below the lowest energy that is counted, as in the 2s bands of N, O and F, is left out, so its count can be short.", "Energies are from the Fermi level, and states are counted down to −12 eV. A shell may have gaps between its marks, so its centre is a mean and needn't be a level. Weight in a distant band can pull a mark far out, and the centre too.", "Densities of states are of both spins, and are converged to about 5%, except beside narrow peaks and in dips. Those at the Fermi level are averaged over about 0.1 eV, so beside a steep edge they take in its tail.", "The rest of the states lies in shells that aren't named, such as most elements' outer s, or in no orbital, as between the atoms. Most metals' empty p shells aren't projected on, so their neighbours' counts and shares take in part of that weight.", "The remaining notes are on the crystal's structure and ground state.", "Without a U, r²SCAN can turn an insulating oxide or halide with moments into a metal.", "r²SCAN can give a metal moments that are too large, or that the real one lacks, and can choose the wrong order."], "caution": "The crystal's structure or ground state is in some doubt; see the notes after the results.", "values": {"filled_shells": {"Cu 3d": {"electrons_per_atom": 9.0, "centre_eV": -2.99, "lower_mark_eV": -5.7, "upper_mark_eV": -1.1}, "O 2p": {"electrons_per_atom": 5.1, "centre_eV": -3.87, "lower_mark_eV": -6.5, "upper_mark_eV": -0.9}, "F 2p": {"electrons_per_atom": 5.7, "centre_eV": -3.71, "lower_mark_eV": -5.9, "upper_mark_eV": -1.6}}, "states_at_the_fermi_level_per_eV_per_atom": 0.34, "mean_states_per_eV_per_atom_in_ranges_from_the_fermi_level": {"−1.5 to 0 eV": 0.71, "−0.3 to 0 eV": 0.44, "0 to 0.3 eV": 0.43, "0 to 1.5 eV": 0.33}, "shares_at_the_fermi_level_percent": {"Cu 3d": 49, "O 2p": 39, "F 2p": 10, "the rest": 3}, "states_at_the_fermi_level_per_eV_per_atom_of_its_element": {"Cu 3d": 0.42, "O 2p": 0.33, "F 2p": 0.16}}, "structure": {"cell": {"a": 3.751, "c": 9.649}, "sites": [["Cu", "4e", 0, 0, 0.1992], ["O", "4d", 0, 0.5, 0.25], ["F", "2a", 0, 0, 0]], "relaxed_in": "r²SCAN", "starting_structure": "a calculated one from the Alexandria database"}, "ground_state": {"method": "r²SCAN", "program": "our DFT code", "energy_above_hull_meV_per_atom": 162, "magnetic_order": "antiferromagnetic"}, "notes_on_the_results": {"notes": ["Within 1.5 eV of the Fermi level the density of states, per eV and atom and averaged over about 0.1 eV, is highest (1.25) at −1.10 eV. Within 1.5 eV of the Fermi level it is lowest (0.21) at +0.65 eV.", "The remaining notes are on the crystal's structure and ground state.", "In its magnetic order, a distortion strains the crystal by up to 0.3%, which is averaged out in the structure that is given."]}, "run_times": {"this_property": ["Our DFT code, r²SCAN single point with density of states (10 atoms, 448 k-points, 2,548-point k-mesh for the density of states, spin-polarised): 38 s on 16 vCPUs (Intel Xeon)."]}}